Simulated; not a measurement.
{"material": "amorphous SiO₂/largely crystalline HfO₂ with an oxide layer of 50% B and 50% Sc, at 10.9×10¹⁴ cations/cm²", "family": "thinner and thicker dipole layers between amorphous silica and largely crystalline hafnia", "design": {"dopant": "Sc", "codopant": "B", "share": 50, "cations": 12}, "added_cations_1e14_per_cm2": {"B": 5.44, "Sc": 5.44}, "method": "Learned potentials made this structure. NEP89 quenched the two films, and PET-MAD relaxed them, and then, with every mass set to 25 u, melted the middle of the stack at 5000 K, held it at 3200 K for 4.5 ps, cooled it to 1400 K in 9 ps and then to 100 K, and relaxed it. r²SCAN at 500 eV (PAW, Γ point, dipole correction) then relaxed it for up to 12 steps, towards 0.12 eV/Å. Atoms tagged 0 stayed where the potentials put them, and those tagged 2 moved as one body. The undoped stacks' and crystalline oxides' values were calculated beforehand in the DFT code, with the same PAW files. A threshold shift is the vacuum step of a blank, which is the same stack with a layer of HfO₂, less this stack's. The blank's layer has as many cations as this one. What HSE06 adds to the blank is taken from a blank with eight. No cell was tested for whether bonds still join the silica to the hafnia.", "check_against_measurements": "At this dose the method failed its check. With La, Al and Y, mean shifts from the blank were 0.37 V off, where predicting no shift gives 0.29, though the three came out in the measured order. From the stack with no layer, which wasn't the check's zero, they were 0.20 V off. The measured values were interpolated or scaled from other doses, and the other elements and quantities are unchecked at this one. No measured shift was compared for B. Measured with Sc alone, in other stacks: −0.05 V for a whole film of its oxide, with fixed charge taken out (Adachi et al., ECS Transactions 11(4), 157, 2007).", "limits": "There is no silicon channel, gate metal or fixed charge, and the layer was put at the interface by hand. The potentials have no explicit long-range electrostatics. PET-MAD's energies favour large dipoles more than r²SCAN's do, so it probably exaggerates differences between layers. The slab's free faces can set its gap. The melt's height is fixed by an assumed volume for each oxide, which the added thickness mostly repeats.", "note": "This is one small glass. Its step scatters from glass to glass by 0.6 to 1.2 V, depending on the layer, so only the mean of many is a prediction. A state's shares are as the DFT code divides it among the atoms, and another division would give other shares.", "zero_of_the_shifts": "The blank only adds HfO₂ to HfO₂, which should shift nothing, yet its vacuum step lies 0.41 ± 0.05 V from that of the stack with no layer, for an unknown cause. So the zero of these shifts is unsure by about that much, and those from the blank were mostly more negative than the measured ones. This layer's mean shift is negative from the blank and positive from the stack with no layer, so the calculation doesn't show which way it moves a threshold.", "threshold_shift_of_all_cells_V": {"mean": -0.246, "standard_error": 0.081, "cells": 127, "mean_from_the_stack_with_no_layer": 0.161}, "r2SCAN": {"vacuum_step_hafnia_less_silica_eV": -1.165, "slab_gap_eV": 4.005, "highest_filled_state_shares": {"Si": 0.0, "O": 0.95, "Hf": 0.03, "B": 0.0, "Sc": 0.02}, "lowest_empty_state_shares": {"Si": 0.0, "O": 0.4, "Hf": 0.56, "B": 0.0, "Sc": 0.04}, "threshold_shift_V": 0.119, "largest_force_left_eV_per_angstrom": 0.08, "dopants": {"B": {"effective_coordination_number": 2.88, "oxygen_bond_angstrom": 1.365, "share_of_its_oxygens_on_Si": 0.0, "share_of_its_oxygens_on_Hf": 0.76}, "Sc": {"effective_coordination_number": 5.0, "oxygen_bond_angstrom": 2.082, "share_of_its_oxygens_on_Si": 0.43, "share_of_its_oxygens_on_Hf": 0.54}}, "Si_O_Si_bridges": 43, "oxygens_on_one_Si": 10, "O_O_bonds": 0}, "structure_from_the_learned_potentials": {"cell_angstrom": [10.5, 10.5, 30.0], "elements": "Si O O Si Si Si Si O O Si Si O Si O O O O O O Si O O Si O O O O Si O Si O Si O O O O O O Si O O O Si O Si O Si Si O Si O Si Si O O Si O O O O O O O Si O Si O O O O O O O O O Hf Hf Hf O O O Hf O Hf O Hf O Hf Hf Hf O O O Hf O O Hf Hf O O Hf Hf O O O Hf O O Hf O O Hf O O O O O Hf Hf O O Hf O O Hf O O Hf Hf O O O O O O O O O O O Hf O O O B Sc O Sc Sc O B O O O B O O O O Sc O B O Sc O O O B O O O O Sc B", "tags": "000110000011010101110110011001011111011101001111100011011110010010101010121212222212222122112112112121211122111211212122112212222111211211211122111111111111111111111111111111", "positions_angstrom": [[0.76, 0.581, 6.08], [4.452, 4.374, 8.245], [8.65, 3.185, 6.968], [6.703, 1.784, 13.152], [10.082, 4.681, 10.722], [4.683, 7.5, 6.779], [5.706, 1.906, 6.172], [0.191, 9.733, 6.786], [2.17, 0.05, 5.427], [8.631, 1.666, 6.379], [6.151, 7.038, 10.728], [4.61, 6.79, 10.366], [9.533, 9.768, 7.929], [7.306, 3.879, 16.144], [4.379, 6.017, 6.166], [0.773, 3.675, 11.303], [1.183, 1.844, 7.005], [1.71, 0.061, 10.577], [8.817, 4.485, 11.753], [8.393, 2.728, 16.637], [5.341, 3.475, 5.907], [5.66, 10.195, 9.612], [7.344, 4.66, 12.439], [3.704, 10.429, 7.682], [3.813, 7.754, 8.135], [4.165, 10.367, 11.753], [0.173, 6.186, 10.865], [9.352, 4.511, 7.572], [2.787, 3.875, 6.269], [2.287, 3.532, 11.923], [4.206, 8.718, 5.788], [6.58, 5.148, 15.378], [10.021, 9.937, 9.478], [3.69, 1.059, 16.068], [9.862, 2.733, 15.913], [6.617, 0.61, 11.996], [7.197, 1.58, 5.629], [6.226, 8.5, 11.469], [3.194, 4.369, 9.291], [6.534, 5.817, 11.676], [8.646, 0.603, 7.622], [3.406, 4.086, 10.865], [1.56, 3.396, 7.216], [2.054, 3.38, 8.761], [3.288, 7.14, 9.52], [2.471, 4.064, 13.4], [1.135, 7.331, 11.562], [3.038, 0.794, 10.982], [2.25, 7.898, 10.472], [7.62, 7.162, 7.928], [9.89, 1.242, 5.386], [4.726, 0.668, 8.712], [5.719, 10.018, 11.239], [2.74, 1.925, 12.118], [8.622, 8.436, 7.924], [0.178, 10.101, 10.966], [7.135, 6.938, 9.451], [3.806, 1.489, 9.751], [6.532, 3.246, 12.412], [9.582, 4.357, 9.168], [0.354, 4.46, 6.937], [0.216, 8.662, 11.744], [4.675, 0.869, 5.452], [4.265, 4.461, 6.621], [10.071, 0.652, 12.019], [3.661, 10.243, 6.057], [2.495, 5.804, 9.116], [8.454, 5.859, 7.343], [1.838, 6.798, 12.909], [5.608, 1.663, 7.789], [8.132, 1.802, 13.846], [6.298, 7.531, 7.04], [1.307, 8.571, 18.396], [6.544, 1.571, 24.612], [8.452, 8.878, 17.51], [5.106, 1.57, 23.086], [5.73, 0.774, 16.665], [10.362, 5.065, 23.082], [6.218, 10.319, 22.799], [8.989, 5.064, 24.55], [3.692, 6.825, 22.606], [10.356, 1.569, 23.083], [10.332, 4.954, 20.961], [5.104, 8.571, 23.091], [3.69, 10.323, 22.603], [7.692, 10.318, 24.184], [8.951, 3.31, 22.598], [4.124, 6.768, 20.03], [7.694, 6.817, 24.184], [7.695, 3.314, 24.182], [1.704, 0.895, 17.45], [8.577, 3.239, 18.211], [3.733, 8.575, 24.564], [5.84, 3.191, 19.802], [6.167, 7.113, 18.972], [8.944, 6.82, 22.599], [9.007, 10.249, 20.487], [5.852, 10.269, 20.317], [1.292, 8.57, 24.611], [0.527, 3.091, 18.937], [2.442, 6.82, 24.188], [2.304, 6.96, 17.312], [6.227, 3.318, 22.79], [3.589, 5.752, 18.196], [5.876, 4.552, 18.319], [9.371, 3.328, 20.232], [0.978, 3.317, 22.791], [6.55, 5.066, 24.611], [10.276, 9.419, 17.174], [2.608, 10.167, 19.689], [0.618, 5.991, 18.238], [2.443, 3.317, 24.185], [2.583, 2.99, 16.909], [2.193, 6.742, 20.303], [0.971, 6.819, 22.798], [5.017, 8.442, 20.958], [0.969, 10.32, 22.797], [7.174, 6.867, 20.686], [2.439, 10.321, 24.188], [8.985, 8.569, 24.554], [9.433, 5.342, 16.796], [1.312, 1.262, 19.476], [3.734, 1.57, 24.56], [3.7, 3.316, 22.602], [6.616, 8.286, 17.291], [6.219, 6.82, 22.8], [1.298, 5.067, 24.611], [10.356, 8.57, 23.084], [5.11, 5.067, 23.087], [10.153, 0.083, 18.846], [3.913, 3.744, 20.214], [10.249, 8.575, 20.948], [8.941, 10.32, 22.597], [5.475, 5.54, 20.959], [2.371, 2.095, 20.958], [6.545, 8.569, 24.614], [10.179, 1.522, 20.927], [7.522, 1.06, 20.148], [1.292, 1.573, 24.612], [5.194, 2.206, 18.083], [0.255, 6.771, 20.193], [1.874, 5.345, 16.038], [3.738, 5.068, 24.556], [8.984, 1.564, 24.556], [2.968, 8.758, 15.051], [4.3, 4.133, 17.21], [7.596, 4.284, 20.254], [3.64, 0.835, 13.967], [9.973, 1.397, 13.836], [7.632, 1.322, 16.6], [1.091, 10.36, 15.044], [5.857, 10.015, 18.365], [1.783, 9.314, 15.616], [5.544, 1.504, 14.274], [10.246, 6.327, 17.143], [10.24, 10.382, 15.348], [3.266, 7.517, 15.551], [7.482, 8.913, 20.648], [1.564, 0.849, 14.271], [0.649, 3.888, 17.047], [0.065, 7.48, 16.514], [2.662, 1.622, 16.815], [5.134, 1.544, 20.972], [2.802, 5.754, 14.322], [6.893, 6.422, 16.375], [3.627, 9.413, 14.12], [7.354, 5.23, 13.964], [2.523, 9.09, 18.924], [8.737, 6.544, 19.449], [5.899, 9.431, 15.915], [4.957, 4.894, 15.367], [3.568, 8.284, 18.5], [7.714, 5.213, 18.099], [3.297, 3.013, 21.161]]}, "structure_after_r2SCAN": {"cell_angstrom": [10.5, 10.5, 30.0], "elements": "Si O O Si Si Si Si O O Si Si O Si O O O O O O Si O O Si O O O O Si O Si O Si O O O O O O Si O O O Si O Si O Si Si O Si O Si Si O O Si O O O O O O O Si O Si O O O O O O O O O Hf Hf Hf O O O Hf O Hf O Hf O Hf Hf Hf O O O Hf O O Hf Hf O O Hf Hf O O O Hf O O Hf O O Hf O O O O O Hf Hf O O Hf O O Hf O O Hf Hf O O O O O O O O O O O Hf O O O B Sc O Sc Sc O B O O O B O O O O Sc O B O Sc O O O B O O O O Sc B", "tags": "000110000011010101110110011001011111011101001111100011011110010010101010121212222212222122112112112121211122111211212122112212222111211211211122111111111111111111111111111111", "positions_angstrom": [[0.76, 0.581, 6.08], [4.452, 4.374, 8.245], [8.65, 3.185, 6.968], [6.626, 1.776, 13.067], [10.053, 4.672, 10.714], [4.683, 7.5, 6.779], [5.706, 1.906, 6.172], [0.191, 9.733, 6.786], [2.17, 0.05, 5.427], [8.631, 1.666, 6.379], [6.103, 7.022, 10.695], [4.55, 6.799, 10.364], [9.533, 9.768, 7.929], [7.236, 3.792, 15.944], [4.379, 6.017, 6.166], [0.75, 3.673, 11.28], [1.183, 1.844, 7.005], [1.696, 0.055, 10.522], [8.769, 4.402, 11.692], [8.329, 2.644, 16.415], [5.341, 3.475, 5.907], [5.642, 10.162, 9.584], [7.28, 4.592, 12.322], [3.704, 10.429, 7.682], [3.813, 7.754, 8.135], [4.129, 10.349, 11.682], [0.1, 6.192, 10.873], [9.352, 4.511, 7.572], [2.787, 3.875, 6.269], [2.262, 3.517, 11.888], [4.206, 8.718, 5.788], [6.519, 5.082, 15.212], [10.019, 9.909, 9.461], [3.581, 0.834, 15.917], [9.804, 2.676, 15.684], [6.586, 0.571, 11.951], [7.197, 1.58, 5.629], [6.188, 8.465, 11.466], [3.188, 4.379, 9.28], [6.483, 5.749, 11.559], [8.646, 0.603, 7.622], [3.386, 4.117, 10.86], [1.56, 3.396, 7.216], [2.054, 3.38, 8.761], [3.242, 7.139, 9.495], [2.413, 3.995, 13.382], [1.098, 7.332, 11.529], [3.017, 0.794, 10.915], [2.172, 7.899, 10.4], [7.62, 7.162, 7.928], [9.89, 1.242, 5.386], [4.726, 0.668, 8.712], [5.689, 9.977, 11.208], [2.724, 1.92, 12.043], [8.622, 8.436, 7.924], [0.167, 10.105, 10.935], [7.102, 6.954, 9.434], [3.808, 1.514, 9.721], [6.41, 3.212, 12.294], [9.582, 4.357, 9.168], [0.354, 4.46, 6.937], [0.217, 8.686, 11.751], [4.675, 0.869, 5.452], [4.265, 4.461, 6.621], [10.028, 0.695, 11.912], [3.661, 10.243, 6.057], [2.468, 5.799, 9.074], [8.454, 5.859, 7.343], [1.861, 6.766, 12.821], [5.608, 1.663, 7.789], [8.058, 1.876, 13.734], [6.298, 7.531, 7.04], [1.436, 8.623, 18.027], [6.469, 1.43, 24.331], [8.458, 8.809, 17.294], [5.031, 1.429, 22.805], [5.679, 0.679, 16.449], [10.287, 4.924, 22.801], [6.143, 10.178, 22.518], [8.914, 4.923, 24.269], [3.618, 6.684, 22.326], [10.281, 1.429, 22.802], [10.302, 4.801, 20.702], [5.029, 8.43, 22.811], [3.616, 10.182, 22.323], [7.616, 10.178, 23.903], [8.876, 3.169, 22.318], [4.099, 6.647, 19.78], [7.619, 6.677, 23.904], [7.62, 3.174, 23.901], [1.455, 0.769, 17.095], [8.547, 3.149, 17.982], [3.658, 8.434, 24.283], [5.772, 3.151, 19.601], [6.154, 6.959, 18.747], [8.869, 6.679, 22.319], [8.904, 10.107, 20.203], [5.737, 10.164, 20.067], [1.217, 8.429, 24.33], [0.498, 2.956, 18.703], [2.366, 6.679, 23.908], [2.273, 6.828, 17.209], [6.152, 3.177, 22.51], [3.594, 5.602, 17.996], [5.846, 4.426, 18.081], [9.316, 3.19, 19.974], [0.903, 3.177, 22.51], [6.475, 4.925, 24.331], [10.306, 9.362, 16.884], [2.835, 10.232, 19.195], [0.539, 5.911, 18.033], [2.368, 3.177, 23.904], [2.518, 2.807, 16.705], [2.142, 6.743, 19.891], [0.896, 6.679, 22.517], [4.945, 8.317, 20.701], [0.894, 10.18, 22.517], [7.146, 6.721, 20.447], [2.364, 10.18, 23.907], [8.91, 8.429, 24.274], [9.395, 5.249, 16.556], [1.243, 1.127, 19.191], [3.659, 1.429, 24.28], [3.625, 3.175, 22.322], [6.62, 8.229, 17.081], [6.144, 6.68, 22.52], [1.223, 4.926, 24.33], [10.28, 8.43, 22.803], [5.036, 4.926, 22.807], [10.126, -0.078, 18.628], [3.796, 3.601, 19.934], [10.193, 8.452, 20.686], [8.866, 10.18, 22.316], [5.412, 5.34, 20.699], [2.279, 1.927, 20.722], [6.47, 8.428, 24.334], [10.115, 1.379, 20.652], [7.442, 0.937, 19.912], [1.217, 1.432, 24.332], [5.139, 2.118, 17.845], [0.191, 6.636, 19.988], [1.878, 5.221, 15.907], [3.663, 4.928, 24.276], [8.91, 1.424, 24.276], [2.824, 8.659, 14.834], [4.237, 3.972, 17.011], [7.568, 4.227, 20.016], [3.569, 0.72, 13.83], [9.908, 1.48, 13.712], [7.588, 1.232, 16.408], [0.953, 10.3, 14.734], [5.85, 9.919, 18.129], [1.584, 9.201, 15.255], [5.473, 1.465, 14.192], [10.188, 6.248, 16.917], [10.106, 10.344, 15.041], [3.143, 7.469, 15.431], [7.398, 8.771, 20.401], [1.498, 0.83, 14.074], [0.616, 3.798, 16.828], [0.019, 7.398, 16.31], [2.521, 1.445, 16.565], [5.058, 1.447, 20.712], [2.835, 5.701, 14.227], [6.85, 6.344, 16.196], [3.539, 9.295, 13.926], [7.318, 5.189, 13.824], [2.674, 9.087, 18.534], [8.72, 6.447, 19.211], [5.91, 9.344, 15.682], [4.897, 4.84, 15.182], [3.665, 8.163, 18.228], [7.673, 5.134, 17.872], [3.206, 2.852, 20.886]]}, "run_times": ["melt and quench of 2 cells with the learned potential PET-MAD, 64 runs (174 atoms): 3,039 to 5,379 s each on 4 vCPUs (AMD EPYC).", "r²SCAN relaxation, 127 runs (174 atoms): 98 to 826 s each on 16 vCPUs (AMD EPYC, Intel Xeon).", "HSE06 single point, 4 runs (174 atoms): 584 to 919 s each on 16 vCPUs (AMD EPYC, Intel Xeon)."]}